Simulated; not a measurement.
{"formula": "RbSb4F13", "space_group": "I4/m", "property": "Mössbauer parameters", "of": {"nucleus": "121Sb"}, "method": {"name": "r²SCAN+rVV10", "program": "dft", "known_error": "In our tests its isomer shifts missed 16 measured ones by 0.5 mm/s on average, and its quadrupole couplings missed 83 measured ones of various elements, three of them Sb's, by 10% in the median."}, "notes": ["The parameters are for atoms at rest. Velocities are for the γ ray of 37.13 keV. The coupling is eQVzz, for the ground level's tabulated quadrupole moment Q of −543 mb (Stone, IAEA, INDC(NDS)-0833, 2021).", "The isomer shift is against InSb, from the density at the nucleus by a straight line that is fitted to the measured shifts of 16 sites. In our tests that line put InSb itself at +0.47 mm/s, and not at zero. How well it ranks similar crystals hasn't been tested.", "Spin–orbit coupling is left out, which can move the gradients at and beside Sb. In our tests it moved some heavy elements' by next to nothing, and Bi's in Bi₂Se₃ by over half.", "The remaining notes are on the crystal's structure and ground state.", "The gap of a halide in r²SCAN+rVV10 is typically 25 to 35% too narrow, by our tests."], "caution": "The crystal's structure or ground state is in some doubt; see the notes after the results.", "structure": {"cell": {"a": 9.95, "c": 5.753}, "sites": [["Rb", "2a", 0, 0, 0], ["Sb", "8h", 0.2233, 0.4976, 0], ["F", "2b", 0, 0, 0.5], ["F", "8h", 0.0654, 0.6178, 0], ["F", "16i", 0.1151, 0.2087, 0.2596]], "relaxed_in": "r²SCAN+rVV10", "starting_structure": "a calculated one from the Materials Cloud three-dimensional crystals database, as copied in the data set Massive Atomic Diversity"}, "values": {"sites": {"Sb": {"isomer_shift_mm_per_s": -6.03, "quadrupole_coupling_mm_per_s": 16.44, "Vzz_1e21_V_per_m2": -37.5, "asymmetry": 0.14, "Vzz_axis": "at right angles to c"}}}, "ground_state": {"method": "r²SCAN+rVV10", "program": "dft", "energy_above_hull_meV_per_atom": 71, "magnetic_order": "none"}, "notes_on_the_results": {"notes": ["By Löwdin's projections, Sb's valence shell holds 1.78 s and 1.49 p electrons, of which the p orbital along the axis of Vzz holds 0.67 electrons, and the two across it 0.41 each on average. These counts move charge from anions to cations, so they compare only between sites with like neighbours, and to about 0.03 electron. In our tests such counts followed large changes of a gradient, but not always those of about 10%. In a few test crystals an s electron was worth about −19 mm/s of shift, and a p electron +1.", "The remaining notes are on the crystal's structure and ground state.", "The crystal lies 71 meV per atom above another structure of this formula, one built by analogy with a form of KSb₄F₁₃, in space group I-4."]}, "run_times": {"this_property": ["r²SCAN+rVV10 single point with electric field gradients (18 atoms, 160 k-points): 7 s on 16 vCPUs (AMD EPYC).", "r²SCAN+rVV10 single point (18 atoms, 160 k-points): 13 s on 16 vCPUs (AMD EPYC).", "Together these used 5.3 vCPU-minutes."]}}